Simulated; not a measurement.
{"formula": "LaMn4Si2", "space_group": "Cmmm", "property": "Bader charges", "method": {"name": "r²SCAN, with Bader's analysis of the density", "program": "our DFT code", "known_error": "In our tests on over 100 crystals, our DFT code's and VASP's mean charges of an element differed by 0.01 e in the median, and by about 0.3 e at most, in perchlorates, where our DFT code's match a calculation with all the electrons."}, "notes": ["A Bader charge is not an oxidation state: in a salt it's usually smaller, and in an alloy it also counts how the atoms share the space.", "Our own script averages the atoms' charges, and gives any maximum of the density on a bond between two like atoms of a non-metal or metalloid to those atoms.", "Electrons between the atoms, as in an electride, count as an atom's unless the density has a maximum there.", "The remaining notes are on the crystal's structure and ground state.", "r²SCAN can give a metal moments that are too large, or that the real one lacks, and can choose the wrong order.", "r²SCAN's large moments on Mn made several metals' volumes over 5% too large in our tests."], "caution": "The crystal's structure or ground state is in some doubt; see the notes after the results.", "structure": {"cell": {"a": 4.171, "b": 14.287, "c": 4.173}, "sites": [["La", "2a", 0, 0, 0], ["Mn", "4i", 0, 0.3092, 0], ["Mn", "4j", 0, 0.1921, 0.5], ["Si", "4j", 0, 0.4129, 0.5]], "relaxed_in": "r²SCAN", "starting_structure": "a calculated one from the Alexandria database"}, "values": {"mean_charges_e": {"La": 1.44, "Mn": 0.2, "Si": -1.12}, "mean_basin_volumes_Å3": {"La": 21.7, "Mn": 14.8, "Si": 21.7}}, "ground_state": {"method": "r²SCAN", "program": "our DFT code", "energy_above_hull_meV_per_atom": 41, "magnetic_order": "antiferromagnetic"}, "notes_on_the_results": {"notes": ["The remaining notes are on the crystal's structure and ground state.", "Against the structure on which the magnetic orders were first compared, the lowest one's relaxation strains the crystal by up to 2.7% and shifts atoms by up to 0.06 Å."]}, "run_times": {"this_property": ["Our DFT code, r²SCAN single point with Bader charges (14 atoms, 396 k-points, spin-polarised): 54 s on 16 vCPUs (AMD EPYC)."]}}